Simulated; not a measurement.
{"formula": "CuZnW2O8", "space_group": "P1", "property": "spontaneous polarisation and its reversal", "method": {"name": "r²SCAN, by the Berry phase along a path from a relaxed non-polar structure, at 0 K", "program": "The DFT code, with our own scripts for that structure, the path, the branch and the barrier", "known_error": "In our tests on 22 ferroelectric phases, the polarisation at 0 K was typically 28% from the one measured at finite temperature and usually too high, by half or more in all five with barriers under 5 meV per atom. At worst it was 6.6 times the measured one in SrBi₂Ta₂O₉ and 3.5 times in Sn₂P₂S₆, or 1.9 and 2.3 times other published values, which we took up only after seeing those misses. No measurement tests the barrier or the field."}, "notes": ["The polarisation by this route is the change from the reference, a non-polar structure halfway to the reversed crystal, on the one branch that the Berry phase follows over 10 points of a path from there to the crystal, which are interpolated and not relaxed. It is the charge that this route carries, and one that moves other atoms, or turns whole molecules, can give another size or the opposite sign.", "The components add as vectors along the cell's oblique axes, and so aren't projections.", "The reference was relaxed with its symmetry held, and is given with its own axes, origin and order of sites.", "The shifts of the crystal's sites run from the reference to the crystal, and are measured from the mean of the O atoms.", "The ideal field comes from the path's steepest slope of the energy against the polarisation, with the whole crystal turning over at once. Real crystals switch at far lower fields, by moving the walls between domains, if they don't break down first.", "Of six far references that were found, DFT was given only the two that a learned potential, PET-OMat, chose after relaxing each itself. No value here is the potential's.", "References were sought only in the cell of the crystal's magnetic order. An antipolar order that needs a larger cell wasn't tried, and could lie far lower, even below the crystal.", "The values leave out spin–orbit coupling.", "The remaining notes are on the crystal's structure and ground state.", "r²SCAN can choose the wrong magnetic order, or give one to a crystal that really has none."], "caution": "Some of these results are doubtful; see the notes after them.", "values": {"spontaneous_polarisation_μC_per_cm2": null, "switching_barrier_upper_bound_meV_per_atom": 256, "polar_well_depth_upper_bound_meV_per_atom": 98.9, "ideal_switching_field_upper_bound_MV_per_cm": 147, "polarisation_by_this_route_μC_per_cm2": 134, "its_components_along_the_axes_μC_per_cm2": {"a": -4.0, "b": -4.3, "c": 135}, "quanta_between_branches_μC_per_cm2": {"a": 56.7, "b": 59.1, "c": 70.3}, "shifts_along_the_polarisation_Å": {"Cu": 0.19, "Zn": 1.07, "W1": 1.12, "W2": 0.3, "O1": -0.38, "O2": -0.5, "O3": -0.6, "O4": -0.19, "O5": 0.37, "O6": 0.45, "O7": 0.28, "O8": 0.56}, "reference_band_gap_eV": 0.79, "reference_energy_above_the_crystal_meV_per_atom": 98.9, "reference_structure": {"space_group": "P-1", "cell": {"a": 4.636, "b": 5.443, "c": 5.596, "alpha": 110.46, "beta": 90.52, "gamma": 90.11}, "sites": [["Cu", "1a", 0, 0, 0], ["Zn", "1f", 0.5, 0, 0.5], ["W", "1e", 0.5, 0.5, 0], ["W", "1g", 0, 0.5, 0.5], ["O", "2i", 0.1999, 0.8105, 0.5931], ["O", "2i", 0.2138, 0.3552, 0.1809], ["O", "2i", 0.2829, 0.3649, 0.6864], ["O", "2i", 0.3017, 0.8148, 0.0997]]}}, "structure": {"cell": {"a": 4.688, "b": 4.884, "c": 5.808, "alpha": 88.83, "beta": 85.09, "gamma": 88.15}, "sites": [["Cu", "1a", 0, 0, 0], ["Zn", "1a", 0.9919, 0.485, 0.6511], ["W", "1a", 0.4917, 0.5083, 0.1599], ["W", "1a", 0.5128, 0.0003, 0.5175], ["O", "1a", 0.2388, 0.149, 0.7252], ["O", "1a", 0.2492, 0.6704, 0.9769], ["O", "1a", 0.289, 0.6886, 0.4508], ["O", "1a", 0.2891, 0.2024, 0.2498], ["O", "1a", 0.7225, 0.3128, 0.4427], ["O", "1a", 0.7217, 0.8235, 0.2225], ["O", "1a", 0.7504, 0.8315, 0.6982], ["O", "1a", 0.7666, 0.3416, 0.9657]], "relaxed_in": "r²SCAN", "starting_structure": "a calculated one from the Materials Project"}, "ground_state": {"method": "r²SCAN", "program": "dft", "energy_above_hull_meV_per_atom": 8, "magnetic_order": "antiferromagnetic"}, "notes_on_the_results": {"notes": ["Those differ slightly, which adds to the error of any difference between the runs, and can by itself fail a check.", "The polarisation is given as this route's and not as the crystal's, since another route gives a different one, and might be the easier if the paths were relaxed.", "The path has a hump, 41% of the way from the crystal to the reference. It may be far smaller or absent on a better path, and another route could be easier. Without the hump, the barrier would be the reference's own height.", "The path has a gap at every point that was calculated.", "Another reference, in space group P-1, lies 98.9 meV per atom above the crystal. Its unrelaxed path's barrier is 311 meV per atom. By that route the polarisation would be 147 μC/cm² along [−0.03 −0.03 −1], since other atoms end in other places, and so more or less charge is carried across the crystal.", "The search went on to far references, which take a large shear, or a shift of over 1.2 Å for some atom or 0.56 Å as a root mean square. Their paths' values are printed only for comparison, since a real crystal may well not switch by so long a route.", "A far one, in space group P-1, lies 123 meV per atom above the crystal. Its unrelaxed path's barrier is 265 meV per atom, and it carries 55.1 μC/cm².", "A far one, in space group P2/m, lies 614 meV per atom above the crystal. It gives no polarisation, since it came out with no gap, or one under 0.15 eV, which in a magnet may be a failing of the calculation.", "The remaining notes are on the crystal's structure and ground state.", "Without a U, the gap in r²SCAN of a compound with moments on an open d shell can be several times too narrow."]}, "run_times": {"this_property": ["r²SCAN relaxation, 7 runs (24 atoms, spin-polarised): from 16 s (40 k-points, 2 steps) to 78 s (160 k-points, 7 steps) on 16 vCPUs (AMD EPYC), summing to 4.2 min.", "r²SCAN single point, 4 runs (24 atoms, spin-polarised): from 36 s to 43 s (both of those: 168 k-points) on 16 vCPUs (AMD EPYC), summing to 2.6 min.", "r²SCAN relaxation (24 atoms, 36 k-points, spin-polarised, 21 steps): 3.9 min on 16 vCPUs (AMD EPYC).", "r²SCAN single point with band energies, 6 runs (24 atoms, spin-polarised): from 40 s (144 k-points, bands at 36 k-points) to 60 s (168 k-points, bands at 276 k-points) on 16 vCPUs (AMD EPYC), summing to 4.9 min.", "r²SCAN single point with Berry-phase polarisation, 32 runs (24 atoms, 96 k-points, spin-polarised): 23 to 43 s each on 16 vCPUs (AMD EPYC), summing to 19 min.", "The learned potential PET-OMat, screening of polarisation-switching paths (24 atoms, 6 paths): 38 s on 4 vCPUs (Intel Xeon).", "Together these used 9.1 vCPU-hours."]}}